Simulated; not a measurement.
{"formula": "C10H22MgN4O16P4", "space_group": "P-1", "property": "orbital make-up of the electronic states", "method": {"name": "r²SCAN+rVV10, with Löwdin's projections of the states", "program": "our DFT code", "known_error": "In our tests on 61 crystals, our DFT code and VASP agreed within 0.05 eV on a centre and 1 point on a share nine times in ten, but another choice of orbitals often changes a share by 10 to 60% of itself, and typically moves a centre by 0.1 eV, or by 0.3 for an early metal's d and 0.7 for a metal's p."}, "notes": ["Our DFT code projects the states on free atoms' orbitals, made orthogonal by Löwdin's method, and our own script averages over energy, so counts and shares are approximate.", "A shell's centre is the mean energy of the middle 80% of its filled states, over all its element's atoms, and its marks are the means around their 10% and 90% points. Its count includes its share of the bonds, so a formally empty shell has one too.", "Energies are from the valence-band top, and states are counted down to −12 eV. A shell may have gaps between its marks, so its centre is a mean and needn't be a level. Weight in a distant band can pull a mark far out, and the centre too.", "The shares of the highest filled and the lowest empty state are means over any states that are degenerate with them. Those within 0.3 eV can differ, since a flatter band nearby can outweigh that state.", "The rest of the states lies in shells that aren't named, such as most elements' outer s, or in no orbital, as between the atoms. Most metals' empty p shells aren't projected on, so their neighbours' counts and shares take in part of that weight.", "The remaining notes are on the crystal's structure and ground state.", "In a crystal of molecules, the gap in r²SCAN+rVV10 was typically 35 to 45% narrower than by G₀W₀ in our tests."], "caution": "Some of these results are doubtful; see the notes after them.", "structure": {"cell": {"a": 7.219, "b": 8.465, "c": 9.522, "alpha": 105.22, "beta": 109.98, "gamma": 97.5}, "sites": [["N", "2i", 0.1514, 0.9174, 0.4109], ["N", "2i", 0.2481, 0.846, 0.6209], ["H", "2i", 0.0078, 0.6259, 0.5426], ["H", "2i", 0.0197, 0.6834, 0.9872], ["H", "2i", 0.1117, 0.2889, 0.7318], ["H", "2i", 0.149, 0.9871, 0.3352], ["H", "2i", 0.2499, 0.7643, 0.0329], ["H", "2i", 0.2666, 0.8187, 0.8326], ["H", "2i", 0.3254, 0.5433, 0.3882], ["H", "2i", 0.3509, 0.5346, 0.0329], ["H", "2i", 0.3908, 0.453, 0.6429], ["H", "2i", 0.4163, 0.072, 0.6144], ["H", "2i", 0.4759, 0.9622, 0.8432], ["Mg", "1a", 0, 0, 0], ["C", "2i", 0.014, 0.7718, 0.3802], ["C", "2i", 0.0738, 0.7273, 0.5131], ["C", "2i", 0.2918, 0.961, 0.557], ["C", "2i", 0.3704, 0.8393, 0.7752], ["C", "2i", 0.4852, 0.6987, 0.7705], ["P", "2i", 0.3403, 0.2833, 0.332], ["P", "2i", 0.3738, 0.2734, 0.0174], ["O", "2i", 0.1173, 0.7894, 0.0202], ["O", "2i", 0.181, 0.1196, 0.2378], ["O", "2i", 0.217, 0.1088, 0.9422], ["O", "2i", 0.23, 0.4314, 0.3197], ["O", "2i", 0.2623, 0.4214, 0.0149], ["O", "2i", 0.3389, 0.5404, 0.6975], ["O", "2i", 0.463, 0.3045, 0.5029], ["O", "2i", 0.4719, 0.7091, 0.0562]], "relaxed_in": "r²SCAN+rVV10", "starting_structure": "a measured one from the Crystallography Open Database"}, "values": {"filled_shells": {"N 2p": {"electrons_per_atom": 3.4, "centre_eV": -6.18, "lower_mark_eV": -10.9, "upper_mark_eV": -2.0}, "H 1s": {"electrons_per_atom": 0.5, "centre_eV": -6.79, "lower_mark_eV": -9.9, "upper_mark_eV": -3.9}, "C 2p": {"electrons_per_atom": 2.8, "centre_eV": -5.2, "lower_mark_eV": -9.6, "upper_mark_eV": -0.6}, "P 3p": {"electrons_per_atom": 1.4, "centre_eV": -5.7, "lower_mark_eV": -9.5, "upper_mark_eV": -2.5}, "O 2p": {"electrons_per_atom": 5.0, "centre_eV": -3.35, "lower_mark_eV": -7.6, "upper_mark_eV": -1.1}}, "shares_within_0.3_eV_of_the_valence_band_top_percent": {"O 2p": 53, "C 2p": 37, "N 2p": 2, "P 3p": 2, "H 1s": 1, "the rest": 5}, "shares_within_0.3_eV_of_the_conduction_band_bottom_percent": {"C 2p": 55, "N 2p": 35, "H 1s": 1, "O 2p": 1, "P 3p": 1, "the rest": 7}, "shares_of_the_highest_filled_state_percent": {"O 2p": 58, "C 2p": 33, "P 3p": 2, "N 2p": 1, "the rest": 5}, "shares_of_the_lowest_empty_state_percent": {"C 2p": 54, "N 2p": 36, "H 1s": 1, "O 2p": 1, "P 3p": 1, "the rest": 7}}, "ground_state": {"method": "r²SCAN+rVV10", "program": "our DFT code", "energy_above_hull_meV_per_atom": 192, "magnetic_order": "none"}, "notes_on_the_results": {"notes": ["What a shell has below the lowest energy that is counted, as in the 2s bands of N, O and F, is left out, so its count can be short. That limit may run through a band here, so the marks and centres of N 2p may depend on it."]}, "run_times": {"this_property": ["Our DFT code, r²SCAN+rVV10 single point with density of states (57 atoms, 48 k-points, 441-point k-mesh for the density of states): 3.4 min on 16 vCPUs (Intel Xeon)."]}}